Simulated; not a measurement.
{"formula": "InIrSe3", "space_group": "C2", "property": "Bader charges", "method": {"name": "r²SCAN+rVV10, with Bader's analysis of the density", "program": "our DFT code", "known_error": "In our tests on over 100 crystals, our DFT code's and VASP's mean charges of an element differed by 0.01 e in the median, and by about 0.3 e at most, in perchlorates, where our DFT code's match a calculation with all the electrons."}, "notes": ["Sites are numbered by element in the order of the structure's list, and are given only where an element's atoms differ by 0.05 e or more.", "A Bader charge is not an oxidation state: in a salt it's usually smaller, and in an alloy it also counts how the atoms share the space.", "Our own script averages the atoms' charges, and gives any maximum of the density on a bond between two like atoms of a non-metal or metalloid to those atoms.", "The values leave out spin–orbit coupling.", "The remaining notes are on the crystal's structure and ground state.", "The ground state's two gaps alone don't show whether spin–orbit coupling has inverted the bands."], "caution": "The crystal's structure or ground state is in some doubt; see the notes after the results.", "structure": {"cell": {"a": 6.529, "b": 11.382, "c": 6.728, "beta": 108.92}, "sites": [["In", "2a", 0, 0, 0], ["In", "2b", 0, 0.8531, 0.5], ["Ir", "2a", 0, 0.3427, 0], ["Ir", "2a", 0, 0.6808, 0], ["Se", "4c", 0.2164, 0.5055, 0.2134], ["Se", "4c", 0.2444, 0.693, 0.7832], ["Se", "4c", 0.2462, 0.3245, 0.7799]], "relaxed_in": "r²SCAN+rVV10", "starting_structure": "a calculated one from the Alexandria database"}, "values": {"mean_charges_e": {"In": 1.13, "Ir": 0.29, "Se": -0.47}, "charges_of_unlike_sites_e": {"Se1": -0.51, "Se2": -0.46, "Se3": -0.44}, "mean_basin_volumes_Å3": {"In": 17.9, "Ir": 17.3, "Se": 27.6}}, "ground_state": {"method": "r²SCAN+rVV10", "program": "our DFT code", "energy_above_hull_meV_per_atom": 63, "magnetic_order": "none"}, "notes_on_the_results": {"notes": ["The remaining notes are on the crystal's structure and ground state.", "In r²SCAN+rVV10, a gap as narrow as this crystal's is often half the real one, or less."]}, "run_times": {"this_property": ["Our DFT code, r²SCAN+rVV10 single point with Bader charges (10 atoms, 180 k-points): 13 s on 16 vCPUs (Intel Xeon)."]}}